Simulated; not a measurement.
{"formula": "La3In4", "space_group": "Immm", "property": "Bader charges", "method": {"name": "r²SCAN, with Bader's analysis of the density", "program": "our DFT code", "known_error": "In our tests on over 100 crystals, our DFT code's and VASP's mean charges of an element differed by 0.01 e in the median, and by about 0.3 e at most, in perchlorates, where our DFT code's match a calculation with all the electrons."}, "notes": ["Sites are numbered by element in the order of the structure's list, and are given only where an element's atoms differ by 0.05 e or more.", "A Bader charge is not an oxidation state: in a salt it's usually smaller, and in an alloy it also counts how the atoms share the space.", "Our own script averages the atoms' charges, and gives any maximum of the density on a bond between two like atoms of a non-metal or metalloid to those atoms.", "Electrons between the atoms, as in an electride, count as an atom's unless the density has a maximum there."], "caution": "The crystal's structure or ground state is in some doubt; see the notes after the results.", "structure": {"cell": {"a": 4.655, "b": 4.643, "c": 20.653}, "sites": [["La", "2a", 0, 0, 0], ["La", "4j", 0.5, 0, 0.3126], ["In", "4i", 0, 0, 0.4331], ["In", "4j", 0.5, 0, 0.1462]], "relaxed_in": "r²SCAN", "starting_structure": "a calculated one from the Alexandria database"}, "values": {"mean_charges_e": {"La": 1.36, "In": -1.02}, "charges_of_unlike_sites_e": {"La1": 1.46, "La2": 1.31, "In1": -0.84, "In2": -1.2}, "mean_basin_volumes_Å3": {"La": 27.9, "In": 34.9}}, "ground_state": {"method": "r²SCAN", "program": "our DFT code", "energy_above_hull_meV_per_atom": 37, "magnetic_order": "ferromagnetic", "kind_of_order_is_decided_in_this_method": false}, "notes_on_the_results": {"notes": ["The remaining notes are on the crystal's structure and ground state.", "The crystal's relaxation moved far from the starting structure.", "The magnetic order is undecided, since the lowest states are too close to rank with confidence. DFT often gives a metal weak moments that the real one lacks, so this one's may not be real."]}, "run_times": {"this_property": ["Our DFT code, r²SCAN single point with Bader charges (7 atoms, 432 k-points, spin-polarised): 40 s on 16 vCPUs (AMD EPYC)."]}}